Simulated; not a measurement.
{"title": "On chlorinated monoclinic HfO₂(-111), with 9.2 Cl per nm², CH₃COOH hands one CH₃COO to one Hf atom, and leaves with one of the surface's halogen atoms", "sort": "barrier of a ligand exchange", "process": "A model of a step in thermal atomic layer etching. Materials and reagents are varied systematically, so this pair needn't be a known or workable etch.", "equation": "Cl* + CH₃COOH → CH₃COO* + HCl", "notation": "A star marks what is bound to the surface. Each gas is the one written molecule, though some would condense or form dimers, as those of Al and Ga do strongly.", "surface": "chlorinated monoclinic HfO₂(-111), with 9.2 Cl per nm². The reacting atom is one of the top Hf atoms, chosen for its bonds to Cl. It starts with 4 O and 3 Cl as neighbours, of which no Cl is terminal. Only paths that hand the ligand to that atom were searched.", "series": [{"series": "On chlorides, heavier halides and chlorinated surfaces, CH₃COOH hands one CH₃COO to a metal atom, and leaves with one of the surface's halogen atoms", "what_changes": "the surface", "here": "chlorinated monoclinic HfO₂(-111), with 9.2 Cl per nm²"}, {"series": "On chlorinated monoclinic HfO₂(-111), with 9.2 Cl per nm², HL hands one L to one Hf atom, and leaves with one of the surface's halogen atoms", "what_changes": "the ligand L", "here": "CH₃COO"}], "method": {"slab": "The slab was cut from the bulk crystal, with 3 trilayers, of which the lowest is held. Some of the top layer's O were each exchanged for two Cl, at places that were sought with the learned potential PET-MAD and ranked in r²SCAN+rVV10. Its back has the same ending, which is held too. For this record DFT relaxed all but the 42 held atoms of the slab's 120 (Hf₃₆O₆₀Cl₂₄), in a periodic cell of 11.87 by 12.09 Å at 114° (1.31 nm²) that is 27.5 Å high.", "dft": "Plane-wave PAW DFT, with a cutoff of 540 eV (around which the plane waves fade out), the Γ point alone, Gaussian smearing of 0.02 eV and a dipole correction. Each gas is one molecule in a box, at the same cutoff. Structures were converged on r²SCAN+rVV10's own forces, to 0.03 eV/Å unless a doubt says otherwise, by our optimiser, in which a learned potential only chooses the next point. Each energy is then a single point with a search for lower electronic states, magnetic ones included. The values in HSE06-D3(BJ), rev-vdW-DF2, RPBE and ωB97M-V are such single points on r²SCAN+rVV10's structures, and not those methods' own minima or saddles. RPBE has no dispersion term, so can put a state that dispersion binds, as it does a large adsorbed molecule, far too high.", "search": "Paths were searched with the potential PET-MAD (PET-MAD-S 1.6, learned from r²SCAN without spin), with D3(BJ) added. From 32 choices of reacting atoms it relaxed 202 poses with the bonds half made, tried to climb from 32 of them to saddles, and drove the bonds from 20 other starts, and found 20 paths, repeats included. The choices were of these sorts: H goes to a bridging Cl of the same Hf atom; H goes to a terminal Cl that isn't bonded to that Hf atom; H goes to a bridging Cl that isn't bonded to that Hf atom. One of the lowest paths was then tried in DFT. Each saddle has a negative curvature in DFT, and was followed down on both sides. A lower path, or another reaction altogether, may exist. Any barrier between the gas and the path's start wasn't searched for in DFT. Where a path's products lie above its saddle, it was ranked mostly by their energy in the potential. The potential also searched for deeper bound states, from about 30 starts in which the ligand had already passed. By the potential, none was deep enough for its rise to the products to exceed the path's largest.", "zero_point_terms": "They are harmonic, from the vibrations of 11 atoms at and around the reacting bonds, with all the others held.", "warnings": "The optimiser's points go through the program's interface for dynamics, which can warn of a trajectory's energy whenever the search jumps to an unrelated structure. A real change of electronic state at a given structure shows against its single point, and is then listed as a doubt."}, "known_errors": ["This sort missed our check against the temperatures at which chlorosilanes begin to exchange Cl for F on fluoride powders, which tests only an order. Over 14 cases, the path's highest point over the free reagent in r²SCAN+rVV10 put 16 of 22 like pairs (73%) in the measured order, where the mark was 75% and chance gives 50%. No other reagent or sort of surface was tested. Si(CH₃)₄, which doesn't react, lay above SiCl₄ on 5 of the 5 fluorides that have both values, where the mark was 5 of 6. No single step's measured barrier was found.", "A search with twice the effort and another seed led DFT to a highest saddle or a product over 0.1 eV lower in 8 of 28 repeated cases (by up to 1.19 eV), and to another sort of outcome in 3. On bare oxides alone, it found a lower one in 4 of 7. A finer k-mesh changed 14 cases' energies by 0.003 eV on average (0.4% of their mean size), and by at most 0.01.", "Molecules and crystals passed our check of the changes between like cases, against measured or tabulated enthalpies, which include the vibrations that these energies lack. r²SCAN+rVV10's mean errors, with their shares of the enthalpies' mean size, were 0.17 eV (5%) for 19 sublimations of halides, 0.10 eV (9%) for 13 gaseous dimers and adducts, 0.31 eV (33%) for 9 gas reactions that each exchange two to four F for Cl (half of it from InF₃ alone) and 0.33 eV (35%) for 4 reactions that form gaseous acetylacetonates. In the first two groups its values mostly lie above the enthalpies. On r²SCAN+rVV10's structures the four shares were 4, 8, 50 and 52% in HSE06-D3(BJ); 11, 10, 39 and 46% in rev-vdW-DF2; 43, 42, 41 and 53% in RPBE; 4, 5, 35 and 24% in ωB97M-V.", "Energies are electronic ones, extrapolated to no smearing, with no zero-point, thermal or entropy terms and no spin–orbit coupling. They hold for this slab and coverage, and the slab's size wasn't varied for this case."], "doubts": ["Its Cl are crowded, as close as about 3 Å, so taking one off also releases strain.", "Some of these results are doubtful; see the notes after them."], "reacting_bonds": {"site_and_mechanism": "H goes to a bridging Cl of the same Hf atom", "bonds_to_form": ["O125–Hf107", "H121–Cl116"], "bonds_to_break": ["H121–O122"], "bonds_free_to_break_or_stay": ["Cl116–Hf95", "Cl116–Hf107"]}, "outcome": "One saddle was found on the path.", "values": [{"quantity": "barrier", "definition": "The energy of the saddle less that of the path's start.", "eV": {"r²SCAN+rVV10": 1.3, "HSE06-D3(BJ)": 1.34, "rev-vdW-DF2": 1.15, "RPBE": 0.83, "ωB97M-V": 1.51}, "agreement": "The slab's 4 methods with dispersion span 0.36 eV, or 28% of r²SCAN+rVV10's value.", "zero_point_term_to_add_eV": {"r²SCAN+rVV10": -0.11}}, {"quantity": "saddle's energy from the gas", "definition": "The energy of the saddle less that of the reactants apart. It's negative where the saddle lies below the gas's level.", "eV": {"r²SCAN+rVV10": 0.63, "HSE06-D3(BJ)": 0.7, "rev-vdW-DF2": 0.6, "RPBE": 1.17, "ωB97M-V": 0.84}, "agreement": "The slab's 4 methods with dispersion agree on the sign, and span 0.24 eV, or 38% of r²SCAN+rVV10's value. RPBE, without dispersion, has the same sign as r²SCAN+rVV10.", "zero_point_term_to_add_eV": {"r²SCAN+rVV10": -0.06}}, {"quantity": "reverse barrier", "definition": "The energy of the saddle less that of the path's end.", "eV": {"r²SCAN+rVV10": 0.89, "HSE06-D3(BJ)": 0.87, "rev-vdW-DF2": 0.79, "RPBE": 0.62, "ωB97M-V": 1.14}, "agreement": "The slab's 4 methods with dispersion span 0.35 eV, or 39% of r²SCAN+rVV10's value.", "zero_point_term_to_add_eV": {"r²SCAN+rVV10": 0.03}}, {"quantity": "largest rise", "definition": "Each method's own largest rise from one state to a later one, between the reactants and the products, among the states that it calculated. In r²SCAN+rVV10 it's from the path's start to the saddle.", "eV": {"r²SCAN+rVV10": 1.3, "HSE06-D3(BJ)": 1.34, "rev-vdW-DF2": 1.15, "RPBE": 1.17, "ωB97M-V": 1.51}, "agreement": "The slab's 4 methods with dispersion span 0.36 eV, or 28% of r²SCAN+rVV10's value.", "zero_point_term_to_add_eV": {"r²SCAN+rVV10": -0.11}}, {"quantity": "adsorption energy", "definition": "The energy of the path's start less that of the reactants apart. It's negative where the gas binds, before it reacts. Only places near the reacting sites were searched.", "eV": {"r²SCAN+rVV10": -0.67, "HSE06-D3(BJ)": -0.64, "rev-vdW-DF2": -0.55, "RPBE": 0.34, "ωB97M-V": -0.68}, "agreement": "The slab's 4 methods with dispersion agree on the sign, and span 0.13 eV, or 19% of r²SCAN+rVV10's value. RPBE, without dispersion, has the opposite sign to r²SCAN+rVV10.", "zero_point_term_to_add_eV": {"r²SCAN+rVV10": 0.05}}, {"quantity": "reaction energy", "definition": "The energy of the products apart less that of the reactants apart. It's negative where the step releases energy. The surface after was relaxed from this path's end, and may not be in its lowest form.", "eV": {"r²SCAN+rVV10": 0.06, "HSE06-D3(BJ)": 0.18, "rev-vdW-DF2": 0.1, "RPBE": 0.57, "ωB97M-V": 0.02}, "agreement": "The slab's 4 methods with dispersion agree on the sign, and span 0.16 eV. RPBE, without dispersion, has the same sign as r²SCAN+rVV10.", "zero_point_term_to_add_eV": {"r²SCAN+rVV10": -0.13}}, {"quantity": "reaction energy before anything leaves", "definition": "The energy of the path's end less that of the reactants apart.", "eV": {"r²SCAN+rVV10": -0.26, "HSE06-D3(BJ)": -0.17, "rev-vdW-DF2": -0.19, "RPBE": 0.55, "ωB97M-V": -0.3}, "agreement": "The slab's 4 methods with dispersion agree on the sign, and span 0.13 eV, or 50% of r²SCAN+rVV10's value. RPBE, without dispersion, has the opposite sign to r²SCAN+rVV10.", "zero_point_term_to_add_eV": {"r²SCAN+rVV10": -0.09}}, {"quantity": "desorption energy of what leaves", "definition": "The energy of the products apart less that of the path's end. It includes the surface's relaxation afterwards, and no barrier to it was searched for.", "eV": {"r²SCAN+rVV10": 0.32, "HSE06-D3(BJ)": 0.36, "rev-vdW-DF2": 0.29, "RPBE": 0.02, "ωB97M-V": 0.32}, "agreement": "The slab's 4 methods with dispersion agree on the sign, and span 0.07 eV, or 22% of r²SCAN+rVV10's value.", "zero_point_term_to_add_eV": {"r²SCAN+rVV10": -0.05}}, {"quantity": "reaction energy once the surface has settled", "definition": "The same equation's energy, with the surface after in the lowest form that a separate search found for the ligand on that atom. It was relaxed by DFT, at a cutoff of 570 eV throughout, and no path to it was calculated. This record's doubts don't cover that form.", "eV": {"r²SCAN+rVV10": -0.74, "rev-vdW-DF2": -0.62, "RPBE": -0.09, "HSE06-D3(BJ)": -0.56, "ωB97M-V": -0.8}, "agreement": "The slab's 4 methods with dispersion agree on the sign, and span 0.24 eV, or 32% of r²SCAN+rVV10's value. RPBE, without dispersion, has the same sign as r²SCAN+rVV10."}], "rate_constants": {"about": "log₁₀ of rates in s⁻¹ over one saddle at one site, by harmonic transition-state theory. Each takes its method's energies, and r²SCAN+rVV10's quantum vibrations of the atoms that the zero-point terms cover, with those under 50 cm⁻¹ raised to that. The spread is that of the methods with dispersion. It isn't the whole error, since tunnelling, other paths, anharmonic motion and the other atoms' entropy are left out. None is given where a barrier is too low for the theory, or from a molecule that the method binds by under 3kT. They haven't been checked against measurements, and aren't rates of growth or etching.", "tables": [{"of": "From the gas over the saddle. It's for a free site and an ideal gas at 1 Torr, and holds while adsorbed molecules mostly desorb again. None is given where they would mostly fill the site.", "rates": [{"celsius": 150, "log10_per_second": {"r²SCAN+rVV10": -7.2, "HSE06-D3(BJ)": -8.1, "rev-vdW-DF2": -6.9, "RPBE": -13.7, "ωB97M-V": -9.7}, "spread_in_decades": 2.8}, {"celsius": 250, "log10_per_second": {"r²SCAN+rVV10": -5.9, "HSE06-D3(BJ)": -6.5, "rev-vdW-DF2": -5.6, "RPBE": -11.1, "ωB97M-V": -7.9}, "spread_in_decades": 2.3}, {"celsius": 350, "log10_per_second": {"r²SCAN+rVV10": -4.9, "HSE06-D3(BJ)": -5.5, "rev-vdW-DF2": -4.7, "RPBE": -9.3, "ωB97M-V": -6.6}, "spread_in_decades": 1.9}]}, {"of": "From the path's start over the saddle. The molecule can desorb instead, so this doesn't rank gases by how readily they react.", "rates": [{"celsius": 150, "log10_per_second": {"r²SCAN+rVV10": -2.0, "HSE06-D3(BJ)": -2.4, "rev-vdW-DF2": -0.2, "RPBE": null, "ωB97M-V": -4.5}, "spread_in_decades": 4.3}, {"celsius": 250, "log10_per_second": {"r²SCAN+rVV10": 0.8, "HSE06-D3(BJ)": 0.4, "rev-vdW-DF2": 2.2, "RPBE": null, "ωB97M-V": -1.3}, "spread_in_decades": 3.5}, {"celsius": 350, "log10_per_second": {"r²SCAN+rVV10": 2.6, "HSE06-D3(BJ)": 2.3, "rev-vdW-DF2": 3.8, "RPBE": null, "ωB97M-V": 0.9}, "spread_in_decades": 2.9}]}, {"of": "Backwards from the path's end over the saddle. The molecule can desorb instead, so this doesn't rank gases by how readily they react.", "rates": [{"celsius": 150, "log10_per_second": {"r²SCAN+rVV10": 0.6, "HSE06-D3(BJ)": 0.8, "rev-vdW-DF2": 1.7, "RPBE": null, "ωB97M-V": -2.5}, "spread_in_decades": 4.2}, {"celsius": 250, "log10_per_second": {"r²SCAN+rVV10": 2.5, "HSE06-D3(BJ)": 2.7, "rev-vdW-DF2": 3.4, "RPBE": null, "ωB97M-V": 0.1}, "spread_in_decades": 3.3}, {"celsius": 350, "log10_per_second": {"r²SCAN+rVV10": 3.9, "HSE06-D3(BJ)": 4.0, "rev-vdW-DF2": 4.6, "RPBE": null, "ωB97M-V": 1.8}, "spread_in_decades": 2.8}]}]}, "states": {"about": "All of these are r²SCAN+rVV10's, unless a key names another method. An atom's number is its place in the cell, and a bonded neighbour is any atom within about 1.3 times the sum of the covalent radii, which at a saddle can be a mere contact. Energies count from the surface before the step, with any arriving gas far away. An imaginary wavenumber is from DFT's curvature along a direction that the optimiser's model gave, so its size is a lower limit. Stiff vibrations are the harmonic ones above 1300 cm⁻¹, of the atoms around the reacting bonds alone. A slab's gap and edges are those of the whole thin slab at its k-points, surface states and underside included, so they aren't the material's own. Where a molecule has no bound empty level, its LUMO is a state of its box. The dipole is the whole cell's, and is positive where its positive end is on top.", "in_order": [{"state": "the surface before the step", "is": "a minimum", "lengths_Å": {"Cl116–Hf95": 2.7, "Cl116–Hf107": 2.56}, "bonded_neighbours_Å": {"Hf95": "O97 2.04, O86 2.08, O84 2.09, O74 2.12, O92 2.13, Cl110 2.50, Cl116 2.70", "Hf107": "O80 2.01, O97 2.02, O104 2.02, O84 2.18, Cl116 2.56, Cl114 2.56, Cl109 2.68", "Cl116": "Hf107 2.56, Hf95 2.70"}, "bader_charges_e": {"Hf95": 2.64, "Hf107": 2.63, "Cl116": -0.66}, "gap_eV": {"r²SCAN+rVV10": 3.65, "HSE06-D3(BJ)": 4.64}, "band_edges_from_the_vacuum_eV": {"r²SCAN+rVV10": {"highest_filled": -7.85, "lowest_empty": -4.2}, "HSE06-D3(BJ)": {"highest_filled": -8.45, "lowest_empty": -3.81}}, "dipole_e_Å": -0.02}, {"state": "the arriving gas", "is": "a molecule of C₂H₄O₂", "lengths_Å": {"H121–O122": 0.97}, "bonded_neighbours_Å": {"H121": "O122 0.97", "O122": "H121 0.97, C123 1.36", "O125": "C123 1.20"}, "bader_charges_e": {"H121": 0.59, "O122": -1.15, "O125": -1.23}, "homo_lumo_gap_eV": {"r²SCAN+rVV10": 6.05, "HSE06-D3(BJ)": 7.23}}, {"state": "the path's start", "is": "a minimum", "energy_eV": -0.67, "lengths_Å": {"O125–Hf107": 2.24, "H121–Cl116": 3.12, "H121–O122": 1.0, "Cl116–Hf95": 2.55, "Cl116–Hf107": 2.68}, "bonded_neighbours_Å": {"Hf95": "O84 2.05, O97 2.07, O86 2.08, O74 2.11, O92 2.15, Cl110 2.50, Cl116 2.55", "Hf107": "O97 2.01, O104 2.02, O80 2.11, O125 2.24, O84 2.32, Cl114 2.64, Cl116 2.68, Cl109 2.69", "Cl116": "Hf95 2.55, Hf107 2.68, Hf88 3.01", "H121": "O122 1.00", "O122": "H121 1.00, C123 1.30", "O125": "C123 1.23, Hf107 2.24"}, "bader_charges_e": {"Hf95": 2.63, "Hf107": 2.68, "Cl116": -0.65, "H121": 0.63, "O122": -1.19, "O125": -1.29, "sum over the atoms from the gas": 0.03}, "gap_eV": {"r²SCAN+rVV10": 3.67, "HSE06-D3(BJ)": 4.66}, "dipole_e_Å": 0.53}, {"state": "the saddle", "is": "a saddle", "energy_eV": 0.63, "lengths_Å": {"O125–Hf107": 2.06, "H121–Cl116": 1.59, "H121–O122": 1.15, "Cl116–Hf95": 3.99, "Cl116–Hf107": 4.51}, "angles_deg": {"Cl116–Hf107–O125": 40, "O122–H121–Cl116": 169, "Hf95–Cl116–H121": 106, "Hf107–Cl116–H121": 67}, "imaginary_wavenumber_per_cm": 42, "bonded_neighbours_Å": {"Hf95": "O97 2.03, O74 2.04, O84 2.06, O86 2.07, O92 2.08, Cl110 2.46", "Hf107": "O97 2.00, O104 2.03, O125 2.06, O80 2.08, O84 2.28, Cl114 2.63, Cl109 2.64", "Cl116": "H121 1.59", "H121": "O122 1.15, Cl116 1.59", "O122": "H121 1.15, C123 1.25", "O125": "C123 1.28, Hf107 2.06"}, "bader_charges_e": {"Hf95": 2.63, "Hf107": 2.68, "Cl116": -0.67, "H121": 0.57, "O122": -1.18, "O125": -1.28}, "gap_eV": {"r²SCAN+rVV10": 2.39, "HSE06-D3(BJ)": 3.31}, "dipole_e_Å": -0.19}, {"state": "the path's end", "is": "a minimum", "energy_eV": -0.26, "lengths_Å": {"O125–Hf107": 2.22, "H121–Cl116": 1.29, "H121–O122": 1.98, "Cl116–Hf95": 5.64, "Cl116–Hf107": 7.23}, "stiff_vibrations_per_cm": [1381, 1461, 1477, 1780, 2814, 3011, 3093, 3157], "bonded_neighbours_Å": {"Hf95": "O97 2.04, O86 2.09, O84 2.11, O92 2.13, O74 2.13, O125 2.25, Cl110 2.47", "Hf107": "O97 2.02, O80 2.02, O104 2.04, O84 2.16, O125 2.22, Cl114 2.57, Cl109 2.68", "Cl116": "H121 1.29", "H121": "Cl116 1.29", "O122": "C123 1.20", "O125": "C123 1.36, Hf107 2.22, Hf95 2.25"}, "bader_charges_e": {"Hf95": 2.67, "Hf107": 2.67, "Cl116": -0.36, "H121": 0.36, "O122": -1.23, "O125": -1.3}, "gap_eV": {"r²SCAN+rVV10": 3.56, "HSE06-D3(BJ)": 4.56}, "dipole_e_Å": -0.03, "other_bonds_since_the_reactants": "Hf95–O125 formed"}, {"state": "the surface after the step", "is": "a minimum", "lengths_Å": {"O125–Hf107": 2.2}, "stiff_vibrations_per_cm": [1377, 1460, 1478, 1816, 3015, 3096, 3157], "bonded_neighbours_Å": {"Hf95": "O97 2.05, O86 2.09, O84 2.12, O92 2.13, O74 2.14, O125 2.23, Cl110 2.48", "Hf107": "O97 2.02, O80 2.02, O104 2.04, O84 2.16, O125 2.20, Cl114 2.57, Cl109 2.68", "O122": "C123 1.19", "O125": "C123 1.38, Hf107 2.20, Hf95 2.23"}, "bader_charges_e": {"Hf95": 2.67, "Hf107": 2.67, "O122": -1.2, "O125": -1.29}, "gap_eV": {"r²SCAN+rVV10": 3.49, "HSE06-D3(BJ)": 4.6}, "band_edges_from_the_vacuum_eV": {"r²SCAN+rVV10": {"highest_filled": -7.52, "lowest_empty": -4.03}, "HSE06-D3(BJ)": {"highest_filled": -8.26, "lowest_empty": -3.65}}, "dipole_e_Å": 0.1, "other_bonds_since_the_reactants": "Hf95–O125 formed"}, {"state": "the leaving gas", "is": "a molecule of HCl", "lengths_Å": {"H121–Cl116": 1.28}, "stiff_vibrations_per_cm": [2971], "bonded_neighbours_Å": {"Cl116": "H121 1.28", "H121": "Cl116 1.28"}, "bader_charges_e": {"Cl116": -0.29, "H121": 0.29}, "homo_lumo_gap_eV": {"r²SCAN+rVV10": 7.77, "HSE06-D3(BJ)": 8.29}}]}, "structures": {"about": "Positions in Å of the reacting groups and the atoms that hold them, with the vacuum along +z. The minima and saddles are r²SCAN+rVV10's. The slab is periodic in its plane, so two bonded atoms may be printed a cell apart.", "the path's start": "O74 1.63 5.59 12.48; O80 6.09 6.55 13.74; O84 3.25 7.24 13.77; O86 2.40 3.70 14.12; Hf88 2.22 9.01 14.44; O92 0.82 7.44 14.40; Hf95 2.10 5.72 14.52; O97 4.07 5.31 15.02; O104 4.15 8.95 15.16; Hf107 4.91 7.10 15.40; Cl109 6.78 8.86 16.20; Cl110 0.34 5.08 16.18; Cl114 6.86 5.80 16.61; Cl116 2.56 7.01 16.67; H121 4.46 5.34 18.49; O122 4.68 5.97 19.22; C123 4.97 7.17 18.79; C124 5.32 8.16 19.84; O125 4.97 7.48 17.60; H126 4.94 7.87 20.81; H127 4.97 9.15 19.54; H128 6.41 8.20 19.89", "the saddle": "O74 1.62 5.59 12.47; O80 6.07 6.49 13.72; O84 3.23 7.24 13.79; O86 2.42 3.70 14.12; Hf88 2.20 9.05 14.40; O92 0.87 7.43 14.56; Hf95 2.04 5.71 14.47; O97 3.88 5.39 15.26; O104 4.06 8.95 15.22; Hf107 4.90 7.11 15.33; Cl109 6.71 8.84 16.18; Cl110 0.36 5.10 16.17; Cl114 6.80 5.81 16.60; Cl116 1.49 6.83 18.26; H121 2.91 6.73 18.95; O122 3.94 6.88 19.43; C123 4.76 7.32 18.60; C124 6.02 7.92 19.14; O125 4.51 7.32 17.34; H126 6.08 7.72 20.21; H127 5.97 9.00 18.98; H128 6.90 7.55 18.63", "the path's end": "O74 1.64 5.60 12.52; O80 6.14 6.61 13.64; O84 3.25 7.29 13.74; O86 2.37 3.68 14.14; Hf88 2.21 9.04 14.40; O92 0.88 7.42 14.52; Hf95 2.14 5.71 14.59; O97 4.14 5.29 14.71; O104 4.07 8.98 15.23; Hf107 4.89 7.11 15.14; Cl109 6.65 8.80 16.25; Cl110 0.37 5.13 16.20; Cl114 6.55 5.82 16.60; Cl116 -0.22 4.57 19.57; H121 0.49 5.56 19.14; O122 1.68 6.75 18.11; C123 2.77 6.99 17.66; C124 3.91 7.55 18.44; O125 3.05 6.79 16.34; H126 3.62 7.70 19.47; H127 4.21 8.52 18.01; H128 4.76 6.87 18.40"}, "notes_on_the_results": {"doubts": ["This path leaves the surface 0.80 eV above its lowest form, so its reaction energy, and any rise to its products, overstate what the exchange has to cost."]}, "run_times": ["search for a molecule's low forms with the learned potential OrbMol-v2, 2 runs (2 to 8 atoms): 9 to 14 s each on 8 vCPUs (AMD EPYC, Intel Xeon).", "search for the step's paths with the learned potential PET-MAD and D3(BJ) (128 atoms): 2,415 s on 16 vCPUs (Intel Xeon).", "r²SCAN+rVV10 relaxation, with the learned potential PET-MAD choosing the steps, 10 runs (120 to 128 atoms): 49 to 162 s each on 16 vCPUs (AMD EPYC, Intel Xeon).", "r²SCAN+rVV10 single point, with a search for lower electronic states, 13 runs (120 to 128 atoms): 128 to 418 s each on 16 vCPUs (AMD EPYC, Intel Xeon).", "r²SCAN+rVV10 relaxation of a molecule in the DFT code, with the learned potential PET-MAD choosing the steps, 3 runs (2 to 8 atoms): 15 to 99 s each on 8 vCPUs (AMD EPYC, Intel Xeon).", "r²SCAN+rVV10 single point of a molecule in the DFT code, with a search for lower electronic states, 5 runs (2 to 8 atoms): 13 to 109 s each on 8 vCPUs (AMD EPYC, Intel Xeon).", "r²SCAN+rVV10 search for saddles and their ends in the DFT code, with the learned potential PET-MAD choosing the steps (128 atoms): 615 s on 16 vCPUs (AMD EPYC).", "rev-vdW-DF2 single point of a molecule in the DFT code, with a search for lower electronic states, 4 runs (2 to 8 atoms): 12 to 44 s each on 8 vCPUs (AMD EPYC, Intel Xeon).", "RPBE single point of a molecule in the DFT code, with a search for lower electronic states, 4 runs (2 to 8 atoms): 9 to 55 s each on 8 vCPUs (AMD EPYC, Intel Xeon).", "HSE06-D3(BJ) single point of a molecule in the DFT code, with a search for lower electronic states, 4 runs (2 to 8 atoms): 10 to 55 s each on 8 vCPUs (AMD EPYC, Intel Xeon).", "ωB97M-V single point of a molecule in the DFT code, with a search for lower electronic states, 4 runs (2 to 8 atoms): 28 to 151 s each on 8 vCPUs (AMD EPYC, Intel Xeon).", "rev-vdW-DF2 single point, with a search for lower electronic states, 3 runs (120 to 126 atoms): 73 to 102 s each on 16 vCPUs (AMD EPYC).", "RPBE single point, with a search for lower electronic states, 3 runs (120 to 126 atoms): 57 to 93 s each on 16 vCPUs (AMD EPYC, Intel Xeon).", "HSE06-D3(BJ) single point, with a search for lower electronic states (120 atoms): 25 s on one H100.", "ωB97M-V single point, with a search for lower electronic states, 3 runs (120 to 126 atoms): 64 to 80 s each on one H200.", "rev-vdW-DF2 single points on 4 structures in the DFT code, with a search for lower electronic states (128 atoms): 991 s on 16 vCPUs (Intel Xeon).", "RPBE single points on 4 structures in the DFT code, with a search for lower electronic states (128 atoms): 945 s on 16 vCPUs (Intel Xeon).", "HSE06-D3(BJ) single points on 4 structures in the DFT code, with a search for lower electronic states (128 atoms): 2,054 s on 16 vCPUs (AMD EPYC).", "ωB97M-V single points on 4 structures in the DFT code, with a search for lower electronic states (128 atoms): 11,198 s on 16 vCPUs (AMD EPYC).", "r²SCAN+rVV10 force constants by finite differences in the DFT code, 5 runs (120 to 128 atoms): 231 to 2,338 s each on 16 vCPUs (AMD EPYC, Intel Xeon).", "r²SCAN+rVV10 force constants by finite differences in the DFT code, 2 runs (2 to 8 atoms): 23 to 514 s each on 8 vCPUs (AMD EPYC, Intel Xeon).", "search for bound states with the learned potential PET-MAD and D3(BJ) (128 atoms): 269 s on 16 vCPUs (Intel Xeon).", "HSE06-D3(BJ) single point, with a search for lower electronic states, 2 runs (120 to 126 atoms): 20 to 23 s each on one H200.", "search for low forms with the learned potential PET-MAD and D3(BJ) (126 atoms): 1,107 s on 16 vCPUs (AMD EPYC).", "r²SCAN+rVV10 relaxation of a molecule in the DFT code, with the learned potential OrbMol-v2 choosing the steps, 2 runs (2 to 8 atoms): 13 to 18 s each on 16 vCPUs (AMD EPYC)."]}